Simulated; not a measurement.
{"material": "amorphous La₅₃Al₃₄Ta₁₃ oxide", "family": "amorphous high-κ oxides", "design": {"base": "La", "second": "Al", "second_percent": 34, "third": "Ta", "third_percent": 13, "fourth": null, "fourth_percent": 0, "nitrogen": 0}, "nominal_atomic_percent": {"Al": 12.93, "La": 20.15, "O": 61.98, "Ta": 4.94}, "method": "One cell of this glass, which learned potentials quenched from the melt and DFT then relaxed. One cell's values scatter about the glass's. Springs kept the hot anions from pairing. So fast a quench leaves more disorder than a real glass has, and the composition may really crystallise or unmix. VASP then calculated the cells in r²SCAN+rVV10 at one k-point, without spin. A cell counts as relaxed if no force is over 0.15 eV/Å. A learned potential proposes how the ions follow a strain or a field, and directions in which it slides are pinned. That can leave one cell's modulus a fifth too high. The moduli are Voigt's averages, an upper bound. Neighbours are counted within 1.32 times the cation's usual distance to its three nearest anions, and their means are over the cations. The mean bond length averages each kind of bond's median. The formation energy is from the elements' crystals and molecules, whose runs had their own cutoff and k-meshes, with no correction. The electrons' responses are plain r²SCAN's. The spectrum is of independent electrons on a finer mesh, with the empty bands raised by HSE06's shift. Tauc's line is fitted where α is 30,000 to 200,000 per cm, and no gap is given where it ends well below the cells' lowest transitions. The index is at 633 nm, from ε∞ in a finite field, with that spectrum's dispersion.", "check_against_measurements": {"summary": "Against measurements on dense films and bulk glasses of oxides and oxynitrides, this method's mean error, and its root-mean-square error in a change, were: density 1% low and 5% (45 cases); Young's modulus 18% low and 21% (29 cases); index 1% high and 3% (34 cases); dielectric constant κ 3% low and 37% (76 cases); Tauc gap 13% low and 23% (31 cases, and 1 with no value). Over amorphous materials of all sorts, they were 1% high and 2% for 50 bond lengths, and 1% high and 13% for 53 coordination numbers. No formation energy or thermal conductivity was compared.", "properties": {"density": {"bar": "met", "least_change_taken_as_resolved": "12%"}, "Young's modulus": {"bar": "missed, with an error in a change of 21% (23% among films), against a bar of 11% and 64% for predicting no change", "least_change_taken_as_resolved": "26%"}, "refractive index": {"bar": "missed, with an error in a change of 4.1% among films, against a bar of 3.5% and 19% for predicting no change", "least_change_taken_as_resolved": "7%"}, "dielectric constant κ": {"bar": "missed, with an error in a change of 37% (45% among films), against a bar of 15% and 90% for predicting no change", "least_change_taken_as_resolved": "57%"}, "Tauc gap": {"bar": "missed, with an error in a change of 23%, against a bar of 9% and 39% for predicting no change", "least_change_taken_as_resolved": "26%"}, "mean bond length": {"bar": "missed, with an error in a change of 2.7% among films, against a bar of 2% and 22% for predicting no change", "least_change_taken_as_resolved": "4%"}, "mean coordination number": {"bar": "missed, with an error in a change of 13% (15% among films), against a bar of 10% and 69% for predicting no change", "least_change_taken_as_resolved": "17%"}}}, "known_limit": "In the comparison with measurements, five of nine films with much La or Zr had a calculated κ of 1.6 to 1.8 times the measured one, though two of LaLuO₃ had a third too little. So a rise in κ that comes from adding either may not be real.", "atoms_in_the_cell": {"Al": 13, "La": 20, "O": 62, "Ta": 5}, "density_g_per_cm3": 5.706, "youngs_modulus_gpa": 85.883, "mean_coordination": 5.789, "mean_bond_length_angstrom": 2.254, "formation_energy_ev_per_atom": -3.491, "static_dielectric_constant": 19.15, "refractive_index": 1.95, "tauc_gap_ev": 5.121, "bulk_modulus_gpa": 87.793, "shear_modulus_gpa": 32.119, "electronic_dielectric_constant": 3.695, "hse06_gap_between_levels_at_gamma_ev": 4.715, "failures": [], "structure_from_the_learned_potential": {"cubic_cell_side_angstrom": 11.359, "positions_angstrom": {"Al": [[5.289, 4.921, 5.935], [4.44, 0.432, 3.639], [4.924, 2.067, 6.164], [2.261, 7.303, 4.862], [0.003, 1.29, 2.422], [10.077, 4.114, 10.092], [9.698, 10.959, 4.207], [9.763, 7.121, 8.58], [9.463, 7.442, 1.793], [1.335, 7.141, 1.917], [3.554, 9.949, 8.539], [3.443, 9.402, 6.003], [5.416, 0.823, 9.071]], "La": [[3.403, 1.02, 0.591], [1.384, 6.846, 9.653], [6.711, 10.71, 5.802], [5.373, 3.668, 2.626], [5.743, 7.413, 7.701], [8.724, 7.286, 5.324], [5.43, 7.276, 3.791], [7.794, 9.57, 9.895], [7.626, 1.174, 2.297], [6.948, 6.288, 0.156], [4.115, 8.719, 0.113], [11.054, 9.854, 0.107], [3.468, 3.97, 8.659], [8.123, 3.212, 5.457], [1.849, 10.119, 3.166], [11.307, 4.856, 6.665], [2.237, 3.908, 4.028], [11.344, 9.48, 7.069], [9.916, 4.162, 2.506], [1.603, 1.174, 5.954]], "O": [[0.563, 3.053, 5.371], [6.005, 8.06, 10.135], [6.626, 2.923, 0.7], [6.546, 10.383, 3.345], [4.43, 4.992, 4.395], [1.627, 8.901, 5.373], [4.768, 9.505, 7.3], [4.055, 10.305, 4.609], [7.154, 1.312, 9.435], [5.648, 5.737, 1.861], [3.84, 7.666, 5.58], [8.347, 3.951, 10.252], [8.248, 7.829, 3.038], [5.991, 3.402, 6.465], [11.31, 0.341, 3.989], [2.529, 7.639, 3.124], [6.747, 8.473, 5.623], [4.807, 2.21, 9.95], [11.103, 7.884, 2.149], [2.735, 1.013, 3.733], [3.489, 10.325, 1.58], [4.524, 5.52, 7.374], [4.485, 10.849, 9.783], [8.108, 7.568, 8.422], [8.788, 8.5, 0.504], [9.772, 1.867, 1.989], [3.085, 8.424, 9.269], [9.162, 10.427, 2.568], [9.583, 5.003, 4.88], [6.721, 5.869, 5.551], [3.343, 2.769, 6.076], [3.222, 3.326, 1.533], [10.992, 0.53, 7.831], [5.234, 0.854, 7.366], [10.526, 7.237, 6.971], [9.025, 5.863, 1.257], [5.066, 1.191, 2.149], [1.307, 5.4, 2.033], [1.687, 5.224, 8.114], [0.796, 0.07, 1.43], [1.768, 7.941, 0.416], [10.723, 8.391, 9.405], [11.098, 4.293, 0.133], [9.666, 11.311, 10.171], [0.758, 2.893, 2.335], [5.756, 4.727, 9.933], [1.41, 5.833, 5.099], [10.531, 2.473, 9.526], [2.483, 5.043, 10.766], [2.418, 10.41, 7.247], [1.32, 10.995, 10.023], [8.294, 10.864, 7.786], [5.988, 8.28, 1.6], [10.316, 5.536, 9.082], [1.582, 2.326, 10.894], [8.883, 2.503, 7.52], [1.971, 1.946, 8.253], [8.468, 0.787, 4.682], [7.128, 10.64, 0.578], [9.8, 9.647, 5.376], [5.537, 1.351, 4.704], [7.685, 3.372, 3.209]], "Ta": [[0.76, 1.315, 9.452], [9.166, 0.982, 8.54], [6.647, 3.131, 10.279], [1.596, 3.996, 0.7], [7.459, 9.457, 2.01]]}}, "structure_relaxed_by_dft": {"cubic_cell_side_angstrom": 11.351, "positions_angstrom": {"Al": [[5.242, 4.883, 5.803], [4.581, 11.304, 3.459], [4.814, 1.995, 6.003], [2.194, 7.261, 4.962], [0.071, 1.249, 2.363], [10.074, 4.132, 10.106], [9.664, 10.943, 4.149], [9.751, 7.115, 8.536], [9.498, 7.485, 1.799], [1.373, 7.149, 1.917], [3.555, 10.017, 8.475], [3.433, 9.356, 6.0], [5.386, 0.942, 9.213]], "La": [[3.393, 1.162, 0.88], [1.431, 6.881, 9.642], [6.817, 10.637, 5.839], [5.467, 3.705, 2.852], [5.658, 7.321, 7.675], [8.645, 7.219, 5.332], [5.246, 7.412, 3.817], [7.79, 9.499, 9.843], [7.694, 1.196, 2.133], [6.941, 6.253, 0.279], [4.202, 8.899, 0.034], [11.059, 9.876, 0.057], [3.464, 3.879, 8.787], [8.249, 3.12, 5.43], [1.852, 9.989, 3.139], [11.313, 4.822, 6.706], [2.192, 4.008, 4.002], [11.262, 9.497, 7.035], [9.985, 4.16, 2.52], [1.571, 1.16, 5.797]], "O": [[0.439, 3.035, 5.281], [6.001, 8.009, 10.091], [6.662, 3.094, 0.834], [6.4, 10.385, 3.263], [4.248, 5.208, 4.383], [1.535, 8.876, 5.379], [4.81, 9.605, 7.258], [4.012, 9.787, 4.395], [7.142, 1.364, 9.566], [5.824, 5.749, 2.081], [3.696, 7.564, 5.868], [8.362, 3.982, 10.33], [8.266, 7.879, 3.024], [5.905, 3.282, 5.505], [11.295, 0.28, 3.916], [2.522, 7.536, 3.211], [6.657, 8.446, 5.564], [4.799, 2.221, 10.268], [11.15, 7.978, 2.09], [2.777, 0.696, 3.662], [3.795, 10.394, 1.775], [4.697, 5.181, 7.411], [4.483, 10.874, 9.744], [8.094, 7.563, 8.283], [8.758, 8.487, 0.497], [9.856, 1.866, 1.912], [3.09, 8.468, 9.182], [9.086, 10.446, 2.521], [9.562, 5.015, 4.909], [6.642, 5.911, 5.609], [3.261, 2.75, 5.796], [3.286, 3.476, 1.62], [10.931, 0.554, 7.862], [5.125, 1.441, 7.605], [10.538, 7.22, 6.944], [9.117, 5.877, 1.303], [5.178, 1.306, 2.33], [1.214, 5.418, 2.025], [1.742, 5.244, 8.149], [0.882, 0.044, 1.36], [1.9, 8.011, 0.467], [10.674, 8.41, 9.375], [11.155, 4.31, 0.104], [9.586, 11.324, 10.255], [0.883, 2.817, 2.25], [5.735, 4.767, 10.0], [1.285, 5.822, 5.121], [10.55, 2.488, 9.553], [2.556, 5.136, 10.799], [2.437, 10.457, 7.15], [1.319, 11.018, 9.936], [8.261, 10.899, 7.858], [5.943, 8.244, 1.556], [10.31, 5.538, 9.069], [1.721, 2.425, 10.787], [8.772, 2.552, 7.621], [1.944, 2.012, 8.109], [8.451, 0.797, 4.621], [7.022, 10.574, 0.51], [9.674, 9.671, 5.374], [5.241, 0.705, 4.964], [7.832, 3.319, 3.195]], "Ta": [[0.812, 1.371, 9.388], [9.135, 1.025, 8.636], [6.636, 3.187, 10.389], [1.647, 4.04, 0.682], [7.402, 9.434, 1.975]]}}, "run_times": ["melt and quench on the learned potential PET-MAD-S 1.6 (with VASP's single points, to correct its pressure), 6 runs (100 atoms): 7,622 to 12,907 s each on 4 vCPUs (AMD EPYC).", "r²SCAN+rVV10 relaxation in VASP, 6 runs (100 atoms): 315 to 1,839 s each on 16 vCPUs (AMD EPYC, Intel Xeon).", "r²SCAN response to a field in VASP, 4 runs (100 atoms): 1,357 to 3,608 s each on 16 vCPUs (AMD EPYC, Intel Xeon).", "r²SCAN+rVV10 force constants in VASP, 4 runs (100 atoms): 641 to 1,979 s each on 16 vCPUs (AMD EPYC, Intel Xeon).", "r²SCAN+rVV10 elastic constants in VASP, 5 runs (100 atoms): 1,495 to 2,556 s each on 16 vCPUs (AMD EPYC, Intel Xeon).", "HSE06 levels in VASP, 4 runs (100 atoms): 283 to 1,109 s each on 16 vCPUs (AMD EPYC, Intel Xeon).", "r²SCAN optical spectrum in VASP, 4 runs (100 atoms): 872 to 987 s each on 16 vCPUs (AMD EPYC, Intel Xeon).", "r²SCAN+rVV10 elastic constants in VASP, with no result: 1,676 s on 16 vCPUs (AMD EPYC)."]}